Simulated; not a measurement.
{"formula": "Cs3CoO4", "space_group": "Pnma", "property": "Bader charges", "method": {"name": "r²SCAN+U (U = 2.3 eV on Co), with Bader's analysis of the density", "program": "our DFT code", "known_error": "In our tests on over 100 crystals, our DFT code's and VASP's mean charges of an element differed by 0.01 e in the median, and by about 0.3 e at most, in perchlorates, where our DFT code's match a calculation with all the electrons."}, "notes": ["A Bader charge is not an oxidation state: in a salt it's usually smaller, and in an alloy it also counts how the atoms share the space.", "Our own script averages the atoms' charges, and gives any maximum of the density on a bond between two like atoms of a non-metal or metalloid to those atoms.", "The remaining notes are on the crystal's structure and ground state.", "In our tests on oxides, the gap in r²SCAN with a U missed measured ones by 0.5 eV on average, and was about as often too wide as too narrow.", "r²SCAN+U can choose the wrong magnetic order, or give one to a crystal that really has none."], "caution": "The crystal's structure or ground state is in some doubt; see the notes after the results.", "structure": {"cell": {"a": 8.242, "b": 10.219, "c": 8.441}, "sites": [["Cs", "4c", 0.1861, 0.25, 0.0675], ["Cs", "8d", 0.0239, 0.5373, 0.2791], ["Co", "4c", 0.2308, 0.25, 0.5092], ["O", "4c", 0.0428, 0.25, 0.4156], ["O", "4c", 0.2402, 0.25, 0.7159], ["O", "8d", 0.189, 0.5987, 0.9604]], "relaxed_in": "r²SCAN+U (U = 2.3 eV on Co)", "starting_structure": "a calculated one from the Alexandria database"}, "values": {"mean_charges_e": {"Cs": 0.85, "Co": 1.68, "O": -1.06}, "mean_basin_volumes_Å3": {"Cs": 33.2, "Co": 8.7, "O": 17.4}}, "ground_state": {"method": "r²SCAN+U", "program": "our DFT code", "energy_above_hull_meV_per_atom": 37, "magnetic_order": "ferromagnetic", "kind_of_order_is_decided_in_this_method": false}, "notes_on_the_results": {"notes": ["The remaining notes are on the crystal's structure and ground state.", "The magnetic order is undecided, since the lowest states are too close to rank with confidence."]}, "run_times": {"this_property": ["Our DFT code, r²SCAN+U single point with Bader charges (32 atoms, 72 k-points, spin-polarised): 2.5 min on 16 vCPUs (Intel Xeon)."]}}